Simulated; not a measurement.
{"formula": "Y5GaAl4", "space_group": "P4/mmm", "property": "relaxed structure and formation energy", "method": {"name": "r²SCAN", "program": "dft", "known_error": "On alloys and other crystals with few anions or none in our tests, it missed measured formation enthalpies by 0.05 eV per atom and volumes by 1.5% on average. Its competing phases and elements may have used any of our builds. Put on one zero, their energies agreed within 0.13 meV per atom in nine of ten, but about one magnetic run in fifty ended in another state."}, "notes": ["A learned potential took the relaxation's first steps, and DFT finished it. No distortion of lower symmetry was looked for, except any that an order of spins or orbitals brings, so the crystal may be unstable against one.", "The hull is built from a list of measured and predicted phases of these elements, in the same method. Most of those were relaxed by a learned potential and then loosely by DFT, which in a few left the potential's cell as it was.", "In our tests the cohesive energies of 22 transition metals missed by 0.4 eV per atom on average, and a compound carries its elements' errors in proportion.", "The states at the Fermi level are averaged over about 0.1 eV.", "A label such as Y1 counts that element's sites, in the structure's order.", "The formation energy is relative to hcp Y (ferromagnetic in r²SCAN, unlike the real metal; the moments lower that metal by about 40 meV per Y atom), α-Ga and fcc Al.", "Our list of phases has no other structure of this formula, so none was compared."], "structure": {"cell": {"a": 3.59, "c": 18.04}, "sites": [["Y", "1a", 0, 0, 0], ["Y", "2g", 0, 0, 0.2005], ["Y", "2g", 0, 0, 0.4021], ["Ga", "1d", 0.5, 0.5, 0.5], ["Al", "2h", 0.5, 0.5, 0.1003], ["Al", "2h", 0.5, 0.5, 0.3009]], "relaxed_in": "r²SCAN", "before_relaxation": {"source": "a calculated one from the Alexandria database", "space_group": "P4/mmm", "cell": {"a": 3.595, "c": 18.099}, "sites": [["Y", "1a", 0, 0, 0], ["Y", "2g", 0, 0, 0.2001], ["Y", "2g", 0, 0, 0.4015], ["Ga", "1d", 0.5, 0.5, 0.5], ["Al", "2h", 0.5, 0.5, 0.1002], ["Al", "2h", 0.5, 0.5, 0.3004]]}}, "values": {"formation_energy_eV_per_atom": -0.478, "energy_above_hull_meV_per_atom": 60, "cohesive_energy_eV_per_atom": 4.26, "band_gap_eV": 0.0, "states_at_fermi_level_per_eV_per_atom": 0.34, "unenhanced_sommerfeld_coefficient_mJ_per_K2_per_mol_of_atoms": 0.79, "density_g_per_cm3": 4.44, "volume_Å3_per_atom": 23.25, "magnetic_order": "none", "dimensions_of_bonding": 3, "is_polar": false, "nearest_neighbours_Å": {"Y–Ga": 3.09, "Y–Al": 3.12}, "neighbours": {"Y1": "8 Al at 3.12 Å and 6 Y (4 at 3.59 and 2 at 3.62 Å)", "Y2": "8 Al at 3.12 Å and 6 Y (4 at 3.59, 1 at 3.62 and 1 at 3.64 Å)", "Y3": "4 Ga at 3.09 Å, 4 Al at 3.13 Å and 6 Y (1 at 3.53, 4 at 3.59 and 1 at 3.64 Å)", "Ga": "8 Y at 3.09 Å [cube]", "Al1": "8 Y at 3.12 Å [cube]", "Al2": "8 Y (4 at 3.12 and 4 at 3.13 Å)"}, "shortest_distances_of_other_pairs_Å": {"Ga–Ga": 3.59, "Al–Al": 3.59, "Ga–Al": 3.59}, "lowest_mixture_of_other_formulas": [{"formula": "YAl", "space_group": "Pbcm", "share_of_atoms": 0.6, "formation_energy_eV_per_atom": -0.479, "structure_is_by_analogy": true}, {"formula": "Y3Ga2", "space_group": "I4/mcm", "share_of_atoms": 0.25, "formation_energy_eV_per_atom": -0.653, "structure_is_from": "the Materials Project"}, {"formula": "YAl2", "space_group": "Fd-3m", "share_of_atoms": 0.15, "formation_energy_eV_per_atom": -0.581, "structure_is_from": "the Materials Project"}], "energy_above_that_mixture_meV_per_atom": 60}, "notes_on_the_results": {"notes": ["The relaxed crystal is itself among the listed phases, one from Alexandria.", "No lower state came from starting with parallel spins."]}, "run_times": {"relaxation_and_ground_state": ["The learned potential PET-MAD, first guess at the structure, which DFT may not use (10 atoms): 10 s on 4 vCPUs (AMD EPYC).", "r²SCAN single point, 5 runs (10 atoms): from 8 s (144 k-points, light settings) to 17 s (144 k-points, spin-polarised, light settings) on 4 vCPUs (AMD EPYC), summing to 61 s.", "r²SCAN relaxation, 2 runs (10 atoms, 4 steps): 9 s (162 k-points) and 9 s (392 k-points) on 16 vCPUs (AMD EPYC).", "r²SCAN single point with band energies (10 atoms, 256 k-points, bands at 124 k-points): 7 s on 16 vCPUs (AMD EPYC).", "Together these used 11 vCPU-minutes."]}}